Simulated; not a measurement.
{"formula": "Sr4Ir6O19", "space_group": "I23", "property": "Raman spectrum", "method": {"name": "harmonic modes at Γ, from force constants by displacements in r²SCAN", "program": "The DFT code, with our own scripts for the modes and their symmetries", "known_error": "In our tests on 8 metals, half of 23 measured Raman lines were met within 2.1%, but three were 13 to 15% off."}, "notes": ["Only a few kinds of bond are examined in naming a mode's motion, so it may also stretch others.", "The lines' areas aren't calculated.", "Scattering by magnons is left out.", "The k-points can move a metal's low modes far: in our tests a denser mesh raised one by half in one metal, and made a large imaginary one real in another.", "The values leave out spin–orbit coupling.", "The remaining notes are on the crystal's structure and ground state.", "Without a U, r²SCAN can turn an insulating oxide or halide with moments into a metal.", "The magnetic orders were compared without spin–orbit coupling, which is strong on Ir, and can change which is lowest.", "r²SCAN can give a metal moments that are too large, or that the real one lacks, and can choose the wrong order."], "caution": "Some of these results are doubtful; see the notes after them.", "values": {"lines_allowed_by_symmetry": 34, "strongest_line_cm-1": null, "strongest_line_percent_of_area": null, "strongest_line_efficiency_1e-9_per_cm_per_sr": null, "total_efficiency_1e-9_per_cm_per_sr": null, "lines": [{"frequency_cm-1": 69, "symmetry": "T", "kinetic_energy_and_motion": "Sr 61%, O 21%, Ir 18%"}, {"frequency_cm-1": 88, "symmetry": "T", "kinetic_energy_and_motion": "Sr 76%"}, {"frequency_cm-1": 107, "symmetry": "T", "kinetic_energy_and_motion": "Ir 51%, Sr 32%, O 17%"}, {"frequency_cm-1": 113, "symmetry": "E", "kinetic_energy_and_motion": "Sr 99%"}, {"frequency_cm-1": 118, "symmetry": "T", "kinetic_energy_and_motion": "Sr 45%, Ir 42%"}, {"frequency_cm-1": 138, "symmetry": "T", "kinetic_energy_and_motion": "Ir 49%, Sr 39%"}, {"frequency_cm-1": 149, "symmetry": "A", "kinetic_energy_and_motion": "Ir 49%, O 33%, Sr 18%"}, {"frequency_cm-1": 160, "symmetry": "T", "kinetic_energy_and_motion": "Ir 58%, O 29%"}, {"frequency_cm-1": 167, "symmetry": "A", "kinetic_energy_and_motion": "Sr 65%, Ir 26%"}, {"frequency_cm-1": 178, "symmetry": "T", "kinetic_energy_and_motion": "Ir 73%, O 25%"}, {"frequency_cm-1": 207, "symmetry": "T", "kinetic_energy_and_motion": "O 57%, Ir 39%"}, {"frequency_cm-1": 208, "symmetry": "E", "kinetic_energy_and_motion": "Ir 84%, O 16%"}, {"frequency_cm-1": 212, "symmetry": "A", "kinetic_energy_and_motion": "O 79%, Sr 16%"}, {"frequency_cm-1": 238, "symmetry": "T", "kinetic_energy_and_motion": "O 89%"}, {"frequency_cm-1": 311, "symmetry": "T", "kinetic_energy_and_motion": "O 91%"}, {"frequency_cm-1": 320, "symmetry": "T", "kinetic_energy_and_motion": "O 81%, Ir 19%"}, {"frequency_cm-1": 323, "symmetry": "E", "kinetic_energy_and_motion": "O 96%"}, {"frequency_cm-1": 350, "symmetry": "T", "kinetic_energy_and_motion": "O 93%"}, {"frequency_cm-1": 355, "symmetry": "T", "kinetic_energy_and_motion": "O 95%"}, {"frequency_cm-1": 366, "symmetry": "E", "kinetic_energy_and_motion": "O 95%"}, {"frequency_cm-1": 374, "symmetry": "A", "kinetic_energy_and_motion": "O 84%, Ir 16%"}, {"frequency_cm-1": 384, "symmetry": "T", "kinetic_energy_and_motion": "O 97%"}, {"frequency_cm-1": 477, "symmetry": "T", "kinetic_energy_and_motion": "O 83%, Ir 17%"}, {"frequency_cm-1": 482, "symmetry": "T", "kinetic_energy_and_motion": "O 98%"}, {"frequency_cm-1": 529, "symmetry": "E", "kinetic_energy_and_motion": "O 94%; stretches Ir–O"}, {"frequency_cm-1": 529, "symmetry": "T", "kinetic_energy_and_motion": "O 94%; stretches Ir–O"}, {"frequency_cm-1": 532, "symmetry": "T", "kinetic_energy_and_motion": "O 98%; stretches Ir–O"}, {"frequency_cm-1": 564, "symmetry": "T", "kinetic_energy_and_motion": "O 91%; stretches Ir–O"}, {"frequency_cm-1": 568, "symmetry": "A", "kinetic_energy_and_motion": "O 98%; stretches Ir–O"}, {"frequency_cm-1": 654, "symmetry": "T", "kinetic_energy_and_motion": "O 96%; stretches Ir–O"}, {"frequency_cm-1": 661, "symmetry": "A", "kinetic_energy_and_motion": "O 97%; stretches Ir–O"}, {"frequency_cm-1": 690, "symmetry": "T", "kinetic_energy_and_motion": "O 96%; stretches Ir–O"}, {"frequency_cm-1": 690, "symmetry": "E", "kinetic_energy_and_motion": "O 99%; stretches Ir–O"}, {"frequency_cm-1": 718, "symmetry": "T", "kinetic_energy_and_motion": "O 98%; stretches Ir–O"}], "optical_modes_by_where_symmetry_allows_them": {"Raman": "6A + 6E", "Raman and infrared": "22T"}}, "structure": {"cell": {"a": 9.273}, "sites": [["Sr", "8c", 0.1488, 0.1488, 0.1488], ["Ir", "12e", 0.1613, 0.5, 0], ["O", "2a", 0, 0, 0], ["O", "12d", 0.3595, 0, 0], ["O", "24f", -0.0039, 0.2918, 0.3397]], "relaxed_in": "r²SCAN", "starting_structure": "a calculated one from the Alexandria database"}, "ground_state": {"method": "r²SCAN", "program": "dft", "energy_above_hull_meV_per_atom": 0, "magnetic_order": "antiferromagnetic"}, "notes_on_the_results": {"notes": ["In r²SCAN the crystal has no gap, so any laser would be in resonance.", "A separate calculation of its harmonic spectrum, by frozen waves, found no imaginary mode at its own wavevectors.", "The remaining notes are on the crystal's structure and ground state.", "Spin–orbit coupling takes the ground state's density of states at the Fermi level from 0.20 to 0.41 per eV per atom.", "By the formula's charges, its Ir has four 5d electrons, and in an octahedron spin–orbit coupling usually leaves such an ion with no moment (J = 0). So the real crystal may well have no moments on Ir, and no order of them. In our tests K₂OsBr₆ and Ba₂YIrO₆ kept their moments even with the coupling, though both are really non-magnetic (Warzanowski et al., doi:10.1103/PhysRevB.108.125120, 2023; and Hammerath et al., arXiv:1707.06027, 2017)."]}, "run_times": {"this_property": ["r²SCAN finite-difference Γ-point phonons with their ground state (58 atoms, 108 k-points, spin-polarised): 9.0 h on 16 vCPUs (Intel Xeon)."]}}